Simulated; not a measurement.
{"formula": "CsMgAcF6", "space_group": "Imma", "property": "orbital make-up of the electronic states", "method": {"name": "r²SCAN, with Löwdin's projections of the states", "program": "our DFT code", "known_error": "In our tests on 61 crystals, our DFT code and VASP agreed within 0.05 eV on a centre and 1 point on a share nine times in ten, but another choice of orbitals often changes a share by 10 to 60% of itself, and typically moves a centre by 0.1 eV, or by 0.3 for an early metal's d and 0.7 for a metal's p."}, "notes": ["Our DFT code projects the states on free atoms' orbitals, made orthogonal by Löwdin's method, and our own script averages over energy, so counts and shares are approximate.", "A shell's centre is the mean energy of the middle 80% of its filled states, over all its element's atoms, and its marks are the means around their 10% and 90% points. Its count includes its share of the bonds, so a formally empty shell has one too.", "What a shell has below the lowest energy that is counted, as in the 2s bands of N, O and F, is left out, so its count can be short.", "Energies are from the valence-band top, and states are counted down to −12 eV, or −17 for Cs 5p. A shell may have gaps between its marks, so its centre is a mean and needn't be a level. Weight in a distant band can pull a mark far out, and the centre too.", "The shares of the highest filled and the lowest empty state are means over any states that are degenerate with them. Those within 0.3 eV can differ, since a flatter band nearby can outweigh that state.", "The empty d shell of Cs isn't projected on, so the other atoms' shares take in part of that weight.", "The d shell of Ac is wide enough to take in part of the neighbours' states, so its weight in the filled states can be too high.", "The f shell of Ac is empty in the free atom, so its count is mixed in from other states, and its weight in the filled states depends much on the projection.", "These states are calculated without spin–orbit coupling, which would split Cs 5p.", "The remaining notes are on the crystal's structure and ground state.", "The gap of a halide in r²SCAN is typically 25 to 35% too narrow, by our tests."], "caution": "Some of these results are doubtful; see the notes after them.", "structure": {"cell": {"a": 7.559, "b": 8.336, "c": 10.303}, "sites": [["Cs", "4e", 0, 0.25, 0.5835], ["Mg", "4c", 0.25, 0.25, 0.25], ["Ac", "4a", 0, 0, 0], ["F", "4e", 0, 0.25, 0.1813], ["F", "4e", 0, 0.25, 0.8771], ["F", "16j", 0.2267, 0.079, 0.3825]], "relaxed_in": "r²SCAN", "starting_structure": "a calculated one from the Alexandria database"}, "values": {"filled_shells": {"Cs 5p": {"electrons_per_atom": 5.9, "centre_eV": -4.35, "lower_mark_eV": -4.5, "upper_mark_eV": -3.1}, "Ac 6d": {"electrons_per_atom": 0.8, "centre_eV": -2.0, "lower_mark_eV": -3.5, "upper_mark_eV": -0.8}, "Ac 5f": {"electrons_per_atom": 0.4, "centre_eV": -1.48, "lower_mark_eV": -3.5, "upper_mark_eV": -0.3}, "F 2p": {"electrons_per_atom": 5.7, "centre_eV": -1.19, "lower_mark_eV": -2.6, "upper_mark_eV": -0.2}}, "shares_within_0.3_eV_of_the_valence_band_top_percent": {"F 2p": 96, "Ac 5f": 1, "the rest": 3}, "shares_within_0.3_eV_of_the_conduction_band_bottom_percent": {"Ac 6d": 5, "F 2p": 1, "the rest": 94}, "shares_of_the_highest_filled_state_percent": {"F 2p": 97, "the rest": 2}, "shares_of_the_lowest_empty_state_percent": {"Ac 6d": 4, "the rest": 95}}, "ground_state": {"method": "r²SCAN", "program": "our DFT code", "energy_above_hull_meV_per_atom": 77, "magnetic_order": "none"}, "notes_on_the_results": {"notes": ["The highest energy at which Cs 5p holds most of the states is −4.02 eV, and the next band begins 0.80 eV above that.", "The rest of the states lies in shells that aren't named, such as most elements' outer s, or in no orbital, as between the atoms. At the conduction-band bottom it is so large that the named shells are a poor description. Most metals' empty p shells aren't projected on, so their neighbours' counts and shares take in part of that weight."]}, "run_times": {"this_property": ["Our DFT code, r²SCAN single point with density of states (18 atoms, 4×4×4 k-mesh, 9×9×9 k-mesh for the density of states): 60 s on 16 vCPUs (Intel Xeon)."]}}